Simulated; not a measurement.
{"formula": "KSeH", "space_group": "P2_1/m", "property": "refractive index and optical absorption", "method": {"name": "r²SCAN+rVV10 by independent particles, moved to HSE06's gap, without excitons, local fields, phonons or spin–orbit coupling", "program": "dft", "known_error": "In our tests on 54 crystals with direct gaps over 1.2 eV, it missed the refractive index measured below the gap by 3% on average, while Abbe numbers were about a quarter too high, and absorption near the edge was often only half the measured."}, "notes": ["The onsets share the error of HSE06's gap. In our tests on 150 semiconductors to which it gave 1 to 4 eV, HSE06 missed the measured gap by 0.3 eV on average, and was up to about 1 eV too narrow in ionic ones.", "The remaining notes are on the crystal's structure and ground state.", "The gap in r²SCAN+rVV10 is typically 20 to 30% too narrow, by our tests."], "caution": "Some of these results are doubtful; see the notes after them.", "structure": {"cell": {"a": 4.403, "b": 5.125, "c": 6.754, "beta": 101.78}, "sites": [["K", "2e", 0.2497, 0.25, 0.2558], ["H", "2e", 0.5448, 0.25, 0.8931], ["Se", "2e", 0.2437, 0.25, 0.7502]], "relaxed_in": "r²SCAN+rVV10", "starting_structure": "a calculated one from the Alexandria database"}, "values": {"refractive_index_at_long_wavelengths": 1.78, "electronic_permittivity": 3.18, "refractive_index_at_589_nm": 1.84, "refractive_index_at_589_nm_by_polarisation": {"at 9° from c": 1.83, "along b": 1.83, "nearly perpendicular to the bc plane": 1.85}, "birefringence_at_long_wavelengths": 0.025, "birefringence_at_589_nm": 0.016, "abbe_number": 20, "onset_of_direct_absorption_at_1_per_μm_eV": 3.83, "onset_above_band_gap_eV": 0.03, "onset_of_direct_absorption_at_10_per_μm_eV": 4.79, "direct_absorption_at_589_nm_per_μm": 0, "efficiency_of_an_ideal_solar_cell_0.5_μm_thick_by_direct_absorption_percent": 0.2}, "ground_state": {"method": "r²SCAN+rVV10", "program": "dft", "energy_above_hull_meV_per_atom": 0, "magnetic_order": "none"}, "notes_on_the_results": {"notes": ["Every transition is moved up by 0.54 eV, which makes the least direct gap 3.80 eV, as in HSE06. That is also its band gap.", "The transition across r²SCAN+rVV10's least direct gap, at Γ, is allowed: its Kane energy 2|p|²/m is 4.70 eV, as a mean over polarisations. That is summed over the 2 transitions within about 0.03 eV of the lowest.", "Some polarisation reaches 1 per μm at 3.81 eV, and at 4.62 eV all of them do, a spread of 0.82 eV. The first polarisation lies at 30° from c and the last at 43° from a, 89° apart.", "Up to 11 eV, the mean ε₂, smoothed by 0.1 eV, has peaks of 4.1 at 5.4 eV and 6.2 at 9.0 eV.", "Spin–orbit coupling, which is left out, narrows the least direct gap by 0.12 eV, and may move the onsets by as much."]}, "run_times": {"this_property": ["HSE06 single point with band energies (6 atoms, 36 k-points, bands at 6 k-points): 15 s on 16 vCPUs (Intel Xeon).", "r²SCAN+rVV10 single point with independent-particle optics (6 atoms, 120 k-points, 54 bands, k·p interpolation between the k-points): 34 s on 4 vCPUs (Intel Xeon).", "r²SCAN+rVV10 single point with independent-particle optics (6 atoms, 120 k-points, 1 k-point for the optics, 13 empty bands): 15 s on 4 vCPUs (Intel Xeon).", "Together these used 7.3 vCPU-minutes."]}}